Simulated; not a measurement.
{"formula": "Ca3Cu2In7", "space_group": "R-3m", "property": "Bader charges", "method": {"name": "r²SCAN, with Bader's analysis of the density", "program": "our DFT code", "known_error": "In our tests on over 100 crystals, our DFT code's and VASP's mean charges of an element differed by 0.01 e in the median, and by about 0.3 e at most, in perchlorates, where our DFT code's match a calculation with all the electrons."}, "notes": ["Sites are numbered by element in the order of the structure's list, and are given only where an element's atoms differ by 0.05 e or more.", "A Bader charge is not an oxidation state: in a salt it's usually smaller, and in an alloy it also counts how the atoms share the space.", "Our own script averages the atoms' charges, and gives any maximum of the density on a bond between two like atoms of a non-metal or metalloid to those atoms.", "Electrons between the atoms, as in an electride, count as an atom's unless the density has a maximum there."], "values": {"mean_charges_e": {"Ca": 1.35, "Cu": -0.42, "In": -0.46}, "charges_of_unlike_sites_e": {"Ca1": 1.41, "Ca2": 1.32, "In1": -0.53, "In2": -0.45}, "mean_basin_volumes_Å3": {"Ca": 16.5, "Cu": 18.3, "In": 28.9}}, "structure": {"cell": {"a": 6.051, "c": 27.261}, "sites": [["Ca", "3a", 0, 0, 0], ["Ca", "6c", 0, 0, 0.1426], ["Cu", "6c", 0, 0, 0.3357], ["In", "3b", 0, 0, 0.5], ["In", "18h", 0.1632, 0.8368, 0.2577]], "relaxed_in": "r²SCAN", "starting_structure": "a calculated one from the Alexandria database"}, "ground_state": {"method": "r²SCAN", "program": "our DFT code", "energy_above_hull_meV_per_atom": 116, "magnetic_order": "none"}, "run_times": {"this_property": ["Our DFT code, r²SCAN single point with Bader charges (12 atoms, 320 k-points): 37 s on 4 vCPUs (Intel Xeon)."]}}